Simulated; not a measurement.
{"formula": "MgAu2In2", "space_group": "Pmmn", "property": "plasma frequency and Fermi velocity", "method": {"name": "r²SCAN", "program": "The DFT code and BoltzTraP2 26.3.1", "known_error": "In our tests on 28 metals, its plasma frequencies missed the measured ones by 13% in the median and were mostly too high, most of all in the magnets Fe and FeSn, at 1.7 and 2.6 times the measured."}, "notes": ["BoltzTraP2 interpolated the bands from 1155 irreducible k-points. The sums over the Fermi surface are at 300 K, without spin–orbit coupling. The plasma frequency is Drude's, unscreened. All electrons are taken to have one mean free path λ, which isn't calculated. Correlations that make electrons heavier are left out."], "values": {"plasma_frequency_eV": 6.77, "rms_fermi_velocity_1e5_m_per_s": 11.7, "resistivity_times_mean_free_path_1e-16_ohm_m2": 13.2, "lowest_plasma_frequency_eV": 5.15, "highest_plasma_frequency_eV": 7.7, "resistivity_times_mean_free_path_along_best_axis_1e-16_ohm_m2": 10.4, "resistivity_times_mean_free_path_along_worst_axis_1e-16_ohm_m2": 22.4}, "structure": {"origin_choice": 2, "cell": {"a": 4.679, "b": 4.693, "c": 9.665}, "sites": [["Mg", "2a", 0.25, 0.25, 0.1713], ["Au", "2b", 0.25, 0.75, 0.0117], ["Au", "2b", 0.25, 0.75, 0.6653], ["In", "2a", 0.25, 0.25, 0.4967], ["In", "2a", 0.25, 0.25, 0.8242]], "relaxed_in": "r²SCAN", "starting_structure": "a calculated one from the Alexandria database"}, "ground_state": {"method": "r²SCAN", "program": "dft", "energy_above_hull_meV_per_atom": 19, "magnetic_order": "none"}, "notes_on_the_results": {"notes": ["The plasma frequency is 7.70 eV along b, 7.18 along a and 5.15 along c, with a root mean square of 6.77. On their own k-mesh, these sums have 0.27 states per eV and atom at the Fermi level.", "The resistivity times λ is 10.4 × 10⁻¹⁶ Ω m² along b, 11.6 along a and 22.4 along c, with a harmonic mean of 13.2."]}, "run_times": {"this_property": ["r²SCAN single point with band energies, 7 runs (10 atoms, 196 k-points): from 7 s (bands at 180 k-points) to 28 s (bands at 1,155 k-points) on 16 vCPUs (AMD EPYC), summing to 2.1 min.", "BoltzTraP2, band interpolation and Boltzmann transport, 4 runs (10 atoms, 6 bands): from 10 s (75 irreducible k-points) to 14 s (1,155 irreducible k-points) on 4 vCPUs (AMD EPYC), summing to 44 s.", "Together these used 36 vCPU-minutes."]}}